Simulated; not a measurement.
{"series": "Selective deposition: NiCp₂ [bis(cyclopentadienyl)nickel] on a layer of each inhibitor on bare Cu(111)", "what_changes": "the inhibitor", "about": "These values are gathered from the members' own records, and the series may have further members that aren't given here. A pair of members is compared in the methods that have both. The methods disagree on it if two put it in opposite orders, each by more than any stated margin, and it's otherwise too close to tell if one is within that margin. Signs are counted likewise. A percentage is null where the mean size is within the margin. Agreement between methods doesn't show that they're right.", "quantities": [{"quantity": "the whole precursor's adsorption energy on the full layer, in eV", "methods_and_checks": ["Plane-wave PAW DFT on slabs in the DFT code. Learned potentials proposed the structures, r²SCAN+rVV10 converged them, and any other method is a single point on those. Energies have no zero-point terms. Each member has the fastest of its searched reactions, by transition-state theory at 250 °C and 10 Pa, so the sort can change along the series. A product can fall back until its by-product leaves, or until a further step uses it up, which is assumed to take a second. An H atom that splits off an arriving molecule on a metal is assumed not to return. The layer is one packing in a small periodic cell, on an ideal slab, and a missing molecule repeats in every cell. A real layer has a range of gaps, and boundaries and dirt, and can spread aside to make room. A co-reactant can also change it, as by hydrolysing a silane's remaining ligands. So these numbers don't say whether a real film grows. No barrier in a layer has been checked against a measurement. Forty cases on layers were searched again, from another seed and with twice the effort. In r²SCAN+rVV10, 76 bound states moved by 0.06 eV on average (5% of the binding), and three were lower by 0.2 to 0.9 eV. 126 reactions' tops moved by 0.15 eV (13% of their mean distance from the gas's level): 12 were lower by 0.2 to 1.3 eV, and 14 higher by 0.2 to 1.0. So the fastest rate at 250 °C moved over a hundredfold on 17 of 75 faces. Both searches share their potentials and their rules for sites, and can miss the same path. These are calculated steps on ideal slabs, and no forecast of whether or where a film grows, even where the methods agree. A rule that we built on such steps called 22 of 50 published cases of selective deposition rightly (44%), where always saying “no selectivity” gets 25."], "members": [{"member": "BuSH [butanethiol]", "r²SCAN+rVV10": -0.32, "rev-vdW-DF2": -0.31, "optB88-vdW": -0.48}]}, {"quantity": "the energy of the fastest reaction's top on the full layer, from the reactants, in eV", "methods_and_checks": ["Plane-wave PAW DFT on slabs in the DFT code. Learned potentials proposed the structures, r²SCAN+rVV10 converged them, and any other method is a single point on those. Energies have no zero-point terms. Each member has the fastest of its searched reactions, by transition-state theory at 250 °C and 10 Pa, so the sort can change along the series. A product can fall back until its by-product leaves, or until a further step uses it up, which is assumed to take a second. An H atom that splits off an arriving molecule on a metal is assumed not to return. The layer is one packing in a small periodic cell, on an ideal slab, and a missing molecule repeats in every cell. A real layer has a range of gaps, and boundaries and dirt, and can spread aside to make room. A co-reactant can also change it, as by hydrolysing a silane's remaining ligands. So these numbers don't say whether a real film grows. No barrier in a layer has been checked against a measurement. Forty cases on layers were searched again, from another seed and with twice the effort. In r²SCAN+rVV10, 76 bound states moved by 0.06 eV on average (5% of the binding), and three were lower by 0.2 to 0.9 eV. 126 reactions' tops moved by 0.15 eV (13% of their mean distance from the gas's level): 12 were lower by 0.2 to 1.3 eV, and 14 higher by 0.2 to 1.0. So the fastest rate at 250 °C moved over a hundredfold on 17 of 75 faces. Both searches share their potentials and their rules for sites, and can miss the same path. These are calculated steps on ideal slabs, and no forecast of whether or where a film grows, even where the methods agree. A rule that we built on such steps called 22 of 50 published cases of selective deposition rightly (44%), where always saying “no selectivity” gets 25."], "members": [{"member": "BuSH [butanethiol]", "note": "NiCp₂ → C₁₀H₉Ni* + H*, by C–H scission. Its top is a constrained structure, and no saddle. The single point of the reaction's top lies 0.32 eV below the run that made its structure, so the two are probably in different electronic states.", "r²SCAN+rVV10": 2.89, "rev-vdW-DF2": 2.71, "optB88-vdW": 2.33}]}, {"quantity": "the whole precursor's adsorption energy on the layer with one molecule missing, in eV", "methods_and_checks": ["Plane-wave PAW DFT on slabs in the DFT code. Learned potentials proposed the structures, r²SCAN+rVV10 converged them, and any other method is a single point on those. Energies have no zero-point terms. Each member has the fastest of its searched reactions, by transition-state theory at 250 °C and 10 Pa, so the sort can change along the series. A product can fall back until its by-product leaves, or until a further step uses it up, which is assumed to take a second. An H atom that splits off an arriving molecule on a metal is assumed not to return. The layer is one packing in a small periodic cell, on an ideal slab, and a missing molecule repeats in every cell. A real layer has a range of gaps, and boundaries and dirt, and can spread aside to make room. A co-reactant can also change it, as by hydrolysing a silane's remaining ligands. So these numbers don't say whether a real film grows. No barrier in a layer has been checked against a measurement. Forty cases on layers were searched again, from another seed and with twice the effort. In r²SCAN+rVV10, 76 bound states moved by 0.06 eV on average (5% of the binding), and three were lower by 0.2 to 0.9 eV. 126 reactions' tops moved by 0.15 eV (13% of their mean distance from the gas's level): 12 were lower by 0.2 to 1.3 eV, and 14 higher by 0.2 to 1.0. So the fastest rate at 250 °C moved over a hundredfold on 17 of 75 faces. Both searches share their potentials and their rules for sites, and can miss the same path. These are calculated steps on ideal slabs, and no forecast of whether or where a film grows, even where the methods agree. A rule that we built on such steps called 22 of 50 published cases of selective deposition rightly (44%), where always saying “no selectivity” gets 25."], "members": [{"member": "BuSH [butanethiol]", "r²SCAN+rVV10": -0.5, "rev-vdW-DF2": -0.18, "optB88-vdW": -0.5}]}, {"quantity": "the energy of the fastest reaction's top on the layer with one molecule missing, from the reactants, in eV", "methods_and_checks": ["Plane-wave PAW DFT on slabs in the DFT code. Learned potentials proposed the structures, r²SCAN+rVV10 converged them, and any other method is a single point on those. Energies have no zero-point terms. Each member has the fastest of its searched reactions, by transition-state theory at 250 °C and 10 Pa, so the sort can change along the series. A product can fall back until its by-product leaves, or until a further step uses it up, which is assumed to take a second. An H atom that splits off an arriving molecule on a metal is assumed not to return. The layer is one packing in a small periodic cell, on an ideal slab, and a missing molecule repeats in every cell. A real layer has a range of gaps, and boundaries and dirt, and can spread aside to make room. A co-reactant can also change it, as by hydrolysing a silane's remaining ligands. So these numbers don't say whether a real film grows. No barrier in a layer has been checked against a measurement. Forty cases on layers were searched again, from another seed and with twice the effort. In r²SCAN+rVV10, 76 bound states moved by 0.06 eV on average (5% of the binding), and three were lower by 0.2 to 0.9 eV. 126 reactions' tops moved by 0.15 eV (13% of their mean distance from the gas's level): 12 were lower by 0.2 to 1.3 eV, and 14 higher by 0.2 to 1.0. So the fastest rate at 250 °C moved over a hundredfold on 17 of 75 faces. Both searches share their potentials and their rules for sites, and can miss the same path. These are calculated steps on ideal slabs, and no forecast of whether or where a film grows, even where the methods agree. A rule that we built on such steps called 22 of 50 published cases of selective deposition rightly (44%), where always saying “no selectivity” gets 25."], "members": [{"member": "BuSH [butanethiol]", "note": "[C₄H₉S]* + NiCp₂ → C₅H₅* + [C₄H₉S]Ni(C₅H₅), where the inhibitor's group is in square brackets. Its top is a constrained structure, and no saddle. ", "rev-vdW-DF2": 1.91, "optB88-vdW": 1.54}]}]}